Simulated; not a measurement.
{"formula": "NaBr·2H2O", "space_group": "P2_1/c", "property": "point defect", "of": {"defect": "O on Br's site"}, "method": {"name": "r²SCAN+rVV10 supercell at one k-point, searched from several starting structures in PBEsol, relaxed in VASP, given its energies by single points in our DFT code, corrected for its size, and set against HSE06's band edges", "program": "VASP 6.6.1 for the supercells' structures, with our DFT code for their energies, our DFT code for the band edges and the permittivity, and pydefect 0.10.1 for the correction", "known_error": "This sort of defect wasn't checked systematically, but donors' levels deeper than 0.1 eV were 0.4 eV from measured ones on average, and anion vacancies' 0.6 eV; formation energies were 0.5 eV off for Schottky and Frenkel pairs, nearly all in halides, and a like calculation of neutral oxygen vacancies was 0.8 eV off. All those tests but the oxygen vacancies' had VASP's energies for the supercells, and not our DFT code's. The cells weren't relaxed again in our DFT code, which would usually change the energies only slightly. A capture's relaxation and emission peak are more sensitive to that."}, "notes": ["Charges from +1 to −1 were calculated, in a supercell of 96 atoms whose images lie 10.3 Å apart. There, at one mean-value k-point, away from Γ, VASP relaxed eleven defect structures with PBEsol, and then, with r²SCAN+rVV10, the best at each charge that the defect held. A relaxation stops, often at its first step in the second functional, once it is predicted to gain under 4 meV more in the first or 8 meV in the second, and that gain is counted. One that runs out of steps may have up to 50 meV left. The size correction (after Kumagai and Oba) uses a static permittivity of 4.0 to 5.4 by axis.", "The remaining notes are on the crystal's structure and ground state.", "The gap in r²SCAN+rVV10 is typically 20 to 30% too narrow, by our tests."], "caution": "Some of these results are doubtful; see the notes after them.", "structure": {"cell": {"a": 6.553, "b": 10.271, "c": 6.637, "beta": 115.31}, "sites": [["Na", "4e", 0.0099, 0.1674, 0.4533], ["O", "4e", 0.2073, 0.6851, 0.8303], ["O", "4e", 0.2211, 0.0115, 0.7234], ["H", "4e", 0.2183, 0.5969, 0.7807], ["H", "4e", 0.2434, 0.0405, 0.8714], ["H", "4e", 0.3609, 0.7036, 0.9373], ["H", "4e", 0.3707, 0.5135, 0.2392], ["Br", "4e", 0.2948, 0.1195, 0.2182]], "relaxed_in": "r²SCAN+rVV10", "starting_structure": "a calculated one from the Materials Project"}, "values": {"host_band_gap_eV": 5.74, "stable_charges": [1, -1], "further_charges_may_be_stable": true, "transition_levels": [{"charges": "+1/-1", "above_valence_band_eV": 1.88, "below_conduction_band_eV": 3.86}], "formation_energy_with_fermi_level_at_valence_band_top_eV": {"+1": null, "0": 2.68, "-1": 4.47}, "formation_energy_with_fermi_level_in_mid_gap_eV": 1.6, "growth_for_these_energies": {"favours_the_defect": "most", "chemical_potentials_from_elements_at_0_K_eV": {"O": -1.23, "Br": -1.08}, "in_equilibrium_with": ["Br₂ gas at 1000 K and 1 bar", "solid NaBr from the Materials Project", "solid H₂O from the Materials Project", "solid Na₂(OH)₂·7H₂O from the Materials Project"]}, "opposite_growth": {"chemical_potentials_from_elements_at_0_K_eV": {"O": -1.78, "Br": -1.08}, "in_equilibrium_with": ["Br₂ gas at 1000 K and 1 bar", "H₂ gas at 1000 K and 1 bar", "solid H₂O from the Materials Project"], "adds_to_formation_energy_eV": 0.55}, "capture_of_a_carrier": {"charge_before": 0, "captures": "electron", "zero_phonon_line_eV": 3.95, "relaxation_energy_eV": 2.89, "mean_phonon_energy_meV": 82, "huang_rhys_factor": null, "classical_barrier_to_nonradiative_capture_eV": 0.1, "emission_peak_if_radiative_eV": null, "emission_width_at_300_K_eV": null}}, "ground_state": {"method": "r²SCAN+rVV10", "program": "our DFT code", "energy_above_hull_meV_per_atom": 0, "magnetic_order": "none"}, "notes_on_the_results": {"notes": ["Aligned by the mean electrostatic potential, HSE06's valence-band top lies 0.46 eV below r²SCAN+rVV10's, and its conduction-band bottom 0.32 eV above r²SCAN+rVV10's, whose gap is 4.96 eV with the supercell's settings. Unless it is said below, a deep level stays put while those edges move, so its depth changes by that edge's shift.", "The formation energies and levels are from single points in our DFT code with r²SCAN+rVV10, at the same k-point, on the structures that VASP relaxed: the perfect cell's and the defect's at charges of +1, 0 and −1. The elements' energies are our DFT code's too, as the chemical potentials are. The structures, the spins, the orbitals that decide which states count and the relaxation that follows a capture are VASP's. So are r²SCAN's own gap and band edges above.", "The level (+1/−1) takes more than one electron at once, but there the charge 0 lies 0.09 eV higher, so near that a negative U isn't shown.", "At a charge of −1, it has 3 H at 1.02 to 1.66 Å and 1 Na at 2.39 Å, where Br had 4 H at 2.33 to 2.58 Å and 2 Na at 2.93 Å (of which 1 Na is now 3.30 Å away and 1 H is now 3.53 Å away), and lies 0.8 Å off the site, and one H atom has moved 1.2 Å towards the defect's site. At a charge of +1, it has 3 H at 0.98 to 2.32 Å, where Br had 4 H at 2.33 to 2.58 Å and 2 Na at 2.93 Å (of which 2 Na are now 3.59 to 4.43 Å away and 1 H is now 4.19 Å away), and lies 1.8 Å off the site, and one H atom has moved 1.2 Å off its site.", "At a charge of 0 the defect can capture an electron from the conduction-band bottom, which frees 3.95 eV. The atoms then move, by 9.0 amu^½ Å in mass-weighted distance, and give 2.89 eV to phonons, so the emission peaks at 1.06 eV. Of that relaxation, 0.45 eV is the correction for the cell's size, mostly for the ions' polarisation beyond it. The motion and its forces are only those within the cell. By the forces that set off that motion, the phonons' mean energy is 82 meV, and so the Huang–Rhys factor is 35. That makes the band 1.14 eV wide at half its height in the cold, and 1.19 eV at 300 K. The two states' parabolas cross 0.10 eV up, which is the classical barrier to capture without light. Any error in HSE06's gap passes into these energies. This capture is at the level (0/−1), 1.79 eV above the valence-band top and 3.95 eV below the conduction-band bottom. That isn't among the levels above, since the state at a charge of 0 misses being stable by 0.09 eV where it comes nearest. In that state, with one unpaired electron and 97% of the atoms' spin on two O, it has 3 H at 0.97 to 1.65 Å, where Br had 4 H at 2.33 to 2.58 Å and 2 Na at 2.93 Å (of which 2 Na are now 3.98 to 4.22 Å away and 1 H is now 4.12 Å away), and lies 1.5 Å off the site, and 2 H atoms have moved 0.8 to 1.0 Å off their sites. Stiff modes rule the phonons' mean energy, and far softer ones the atoms' motion, so that Huang–Rhys factor can't be trusted. By these energies so much of what the capture frees goes to phonons that it would hardly give light, so its peak and width are only for information. In our tests in GaN, this method's emission peaks were 0.15 to 0.9 eV too low.", "At a charge of −1 at least one starting structure didn't settle, or rearranged the whole cell, and is left out.", "Br₂, H₂ and O₂ are taken as no richer than at 1000 K and 1 bar, and all else is at 0 K. With the Fermi level less than 1.27 eV below the conduction-band bottom its energy is below zero, so it would form until it had pushed the Fermi level back.", "Only the nearest neighbours are listed, so longer bonds may be left out. HSE06 often makes so wide a gap too narrow, by a few tenths of an eV or, in the widest, by over 2 eV, so levels may lie further from one edge or both than is given, and one just inside the true gap may be missed. The edges' error also passes into the formation energies of charged states, and of those with a shallow or localised carrier.", "With two or more holes, this defect may have a lower structure than the search found, since the atoms around it can then bond or move in more ways than were tried. So the values that this is likeliest to change aren't given, and the others are for the structures that were found."]}, "run_times": {"this_property": ["Our DFT code, r²SCAN single point (32 atoms, 24 k-points): 12 s on 4 vCPUs (AMD EPYC).", "Our DFT code, r²SCAN single point (32 atoms, 96 k-points): 10 s on 16 vCPUs (AMD EPYC).", "Our DFT code, r²SCAN single point with band energies, 3 runs (32 atoms, 24 k-points): from 6 s (bands at 20 k-points) to 9 s (bands at 86 k-points) on 16 vCPUs (AMD EPYC), summing to 23 s.", "Our DFT code, HSE06 single point with band energies (32 atoms, 20 k-points, bands at 2 k-points): 92 s on 16 vCPUs (Intel Xeon).", "Our DFT code, r²SCAN single point with band energies (32 atoms, 48 k-points, bands at 4 k-points): 5 s on 16 vCPUs (AMD EPYC).", "Our DFT code, r²SCAN DFPT Γ-point phonons, permittivity and Born charges with their ground state (32 atoms, 24 k-points, further k-points of its own for the field's response): 45 s on 16 vCPUs (Intel Xeon).", "pydefect, finite-size charge corrections, 13 runs: 2 to 3 s each on 4 vCPUs, summing to 28 s.", "Our DFT code, r²SCAN+rVV10 single point, 4 runs (96 atoms, 1 k-point): from 18 s (charged cell) to 2.0 min (spin-polarised) on 4 vCPUs (Intel Xeon), summing to 3.5 min.", "Our DFT code, r²SCAN+rVV10 single point with band energies (32 atoms, 48 k-points, bands at 4 k-points): 31 s on 4 vCPUs (Intel Xeon).", "Its runs, timed or not, include those on the perfect crystal, and any on an element, but not those behind its hull of competing phases."]}}